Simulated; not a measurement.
{"formula": "NaZnHf2F11", "space_group": "C2/m", "property": "spin–orbit splittings at the band edges", "method": {"name": "r²SCAN with spin–orbit coupling", "program": "dft", "known_error": "In our tests on 11 semiconductors with no atom heavier than tellurium, r²SCAN's split-off energies were typically 5% under the measured ones (in Carrier and Wei, arXiv:cond-mat/0403409), while its gaps are usually too narrow, and its spin splittings have had only one test against measurement (Sakano et al., arXiv:1205.3005)."}, "notes": ["The bands, and so the gap, were made self-consistent with spin–orbit coupling, with no atom moved.", "The crystal has an inversion, which with time reversal keeps every level twofold, so no band's spins are split.", "Coordinates of k are in the reciprocal axes of the conventional cell.", "The remaining notes are on the crystal's structure and ground state.", "The gap of a halide in r²SCAN is typically 25 to 35% too narrow, by our tests."], "values": {"r²SCAN_gap_without_the_coupling_eV": 7.16, "r²SCAN_gap_with_the_coupling_eV": 7.15, "valence_top_at": "near k = (0.92, 0, −0.54)", "conduction_bottom_at": "Γ", "valence_spin_splitting_meV": 0, "valence_spin_splitting_coefficient_α_eV_Å": 0, "conduction_spin_splitting_meV": 0, "conduction_spin_splitting_coefficient_α_eV_Å": 0}, "structure": {"cell": {"a": 9.076, "b": 6.696, "c": 7.715, "beta": 116.21}, "sites": [["Na", "2a", 0, 0, 0], ["Zn", "2c", 0, 0, 0.5], ["Hf", "4i", 0.4936, 0, 0.764], ["F", "2d", 0, 0.5, 0.5], ["F", "4g", 0, 0.3288, 0], ["F", "4i", 0.2466, 0, 0.651], ["F", "4i", 0.2675, 0, 0.1079], ["F", "8j", 0.0171, 0.2053, 0.3128]], "relaxed_in": "r²SCAN", "starting_structure": "a calculated one from the Open Quantum Materials Database"}, "ground_state": {"method": "r²SCAN", "program": "dft", "energy_above_hull_meV_per_atom": 0, "magnetic_order": "none"}, "notes_on_the_results": {"notes": ["Without the coupling, neither edge is a threefold level that lies clear of the other bands, so no split-off energy is given."]}, "run_times": {"this_property": ["r²SCAN+SOC single point with band energies (15 atoms, 48 k-points, with a search for the band edges over many further k-points): 17 s on 16 vCPUs (Intel Xeon)."]}}